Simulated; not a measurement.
{"formula": "Ag3PuBr2F6", "space_group": "C2/m", "property": "magnetic ground state among collinear orders", "method": {"name": "r²SCAN+U (U = 1 eV on Pu)", "program": "dft", "known_error": "Our tests don't give its error for the magnetic order of a compound of Np or Pu, and it can choose the wrong order, or give one to a crystal that really has none."}, "notes": ["The moments are spins alone, and a site's is that within a sphere whose radius is about 0.4 of its atom's shortest bond.", "A label such as Ag1 counts that element's sites, in the structure's order.", "The values with spin–orbit coupling rest on a further run, with no atom moved and the spins started along c. All the others leave it out. A small change in an actinide's spin doesn't show that the coupling matters little.", "The moments on plutonium are the spins alone, without the orbital moment, which opposes the spin and is usually as large or larger. The real moments on plutonium, and their order, may be quite different, or they may vanish.", "The ground state's two gaps alone don't show whether spin–orbit coupling has inverted the bands."], "caution": "Some of these results are doubtful; see the notes after them.", "structure": {"cell": {"a": 14.068, "b": 7.122, "c": 4.794, "beta": 90.83}, "sites": [["Ag", "2a", 0, 0, 0], ["Ag", "4f", 0.25, 0.25, 0.5], ["Pu", "2d", 0, 0.5, 0.5], ["Br", "4i", 0.1838, 0, 0.1624], ["F", "4i", 0.375, 0, 0.7225], ["F", "8j", 0.0579, 0.2871, 0.7466]], "relaxed_in": "r²SCAN+U (U = 1 eV on Pu)", "starting_structure": "a calculated one from the Alexandria database"}, "values": {"magnetic_order": "ferromagnetic", "kind_of_order_is_decided_in_this_method": false, "net_moment_μB_per_formula_unit": 3.0, "magnetisation_T": 0.15, "site_moments_μB": {"Ag1": -0.05, "Pu": 2.8}, "with_spin_orbit": {"sizes_of_spin_moments_μB": {"Pu": 2.62}, "net_spin_moment_μB_per_formula_unit": 2.85}, "without_it_on_the_same_k_points": {"sizes_of_spin_moments_μB": {"Pu": 2.8}, "net_spin_moment_μB_per_formula_unit": 3.0}, "list_of_orders": [{"order": "parallel spins", "energy_meV_per_magnetic_atom": 0}, {"order": "spins opposed in all of the Pu–Pu pairs at 4.79 Å, none at 7.12 Å and all at 7.88 Å", "energy_meV_per_magnetic_atom": 0.1}, {"order": "spins opposed in none of the Pu–Pu pairs at 4.79 Å, none at 7.12 Å and all at 7.88 Å", "energy_meV_per_magnetic_atom": 0.1}, {"order": "spins opposed in all of the Pu–Pu pairs at 4.79 Å, none at 7.12 Å and none at 7.88 Å", "energy_meV_per_magnetic_atom": 0.6}]}, "ground_state": {"method": "r²SCAN+U", "program": "dft", "energy_above_hull_meV_per_atom": 94}, "notes_on_the_results": {"notes": ["By their coarse meshes of k-points, the list's energies can be several meV off.", "The lowest orders that were compared lie within 1 meV per magnetic atom of each other, so in this method the crystal would order only below about 10 K, if at all, unless other pairs of spins couple more strongly.", "The magnetic order is undecided, since the lowest states are too close to rank with confidence. One of them has opposed spins and no net moment, and the values are for another.", "This is the lowest state found from 17 collinear starts. The list's distances and energies, per Pu, are from rougher runs with fewer k-points, on the structure relaxed from parallel spins. With the full k-points, and relaxed only where that promised a gain, the best other state lies 0.8 meV per Pu higher. The list leaves out further states, from +0.6 up.", "The electrons with a U may settle in several states, and this is the lowest that a search found in this cell. A run that starts from free atoms' orbitals, with high parallel spins, ends instead in another metallic state. Before DFT's relaxation, which may have begun from a structure that a learned potential had relaxed, that lies 14 meV per atom above the lowest state that a search of the orbitals finds."]}}